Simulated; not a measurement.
{"formula": "Mn5Si3", "space_group": "P6_3/mcm", "property": "relaxed structure and ground state", "method": {"name": "PBE0", "program": "dft", "in_general": "The crystal is relaxed with density functional theory in a plane-wave PAW code, using PBE0, a hybrid functional with a quarter of exact exchange, with spin. DFT starts from a learned potential's guess (PET-MAD or PET-OMat) where that lies near the starting structure, and from the starting structure too where the guess goes far. A few collinear magnetic orders are tried wherever a moment survives, and the relaxation keeps the starting symmetry unless such an order lowers it. All this is at 0 K, for perfectly ordered crystals, without zero-point energy, spin–orbit coupling, a Hubbard U or long-range dispersion forces. Here r²SCAN relaxes each crystal first and searches its magnetic orders. PBE0 then relaxes it again on a coarser k-mesh, and its energy is corrected to the usual mesh by the change that r²SCAN shows between the two. In HSE06, where we tested it, that leaves an error of about 2 meV per atom in an insulator, and up to 20 in a metal. Where both functionals give a crystal no moments and a gap of over 0.15 eV, and r²SCAN shows that the coarser mesh displaces its structure, that is corrected in the same way.", "caveats": ["In a magnetic alloy or element, PBE0 has several states of the d orbitals, and one of lower symmetry may lie below this one. In our tests in HSE06 one did in four of eight such metals, by 0.04 to 0.21 eV per atom. Opposed spins can themselves lower the symmetry and reach such a state, so the difference between the two orders may be off by as much."]}, "notes": ["In a magnetic alloy or element, PBE0 has several states of the d orbitals, and one of lower symmetry may lie below this one. In our tests in HSE06 one did in four of eight such metals, by 0.04 to 0.21 eV per atom. Opposed spins can themselves lower the symmetry and reach such a state, so the difference between the two orders may be off by as much.", "PBE0 began from r²SCAN's result, and ran on a coarser k-mesh. Its energy is corrected to the usual mesh by the change that r²SCAN shows between the two, which in a metal leaves it uncertain by 5 to 20 meV per atom."], "values": {"volume_Å3_per_atom": 13.37, "density_g_per_cm3": 5.57, "formation_energy_eV_per_atom": -0.126, "band_gap_eV": 0.0, "magnetic_order": "ferromagnetic", "net_spin_moment_μB_per_formula_unit": 15.88, "largest_atomic_spin_moment_μB": 3.64}, "structure": {"cell": {"a": 7.096, "c": 4.905}, "sites": [["Mn", "4d", "1/3", "2/3", 0], ["Mn", "6g", 0.2414, 0, 0.25], ["Si", "6g", 0.6008, 0, 0.25]], "relaxed_in": "PBE0", "starting_structure": "a measured one from the Crystallography Open Database", "before_relaxation": {"space_group": "P6_3/mcm", "cell": {"a": 6.91, "c": 4.814}, "sites": [["Mn", "4d", "1/3", "2/3", 0], ["Mn", "6g", 0.2358, 0, 0.25], ["Si", "6g", 0.5992, 0, 0.25]]}}, "measured": ["Measured at an unlisted temperature: a = 6.910 Å and c = 4.814 Å (Acta Chemica Scandinavica, 1960; COD 9016260). The relaxed volume is 7.5% larger. In the measured cell, the relaxed fractional coordinates put every atom within 0.04 Å of its measured place."], "notes_on_the_results": {"notes": ["Relaxed Mn₅Si₃: space group P6_3/mcm, 16 atoms in the primitive cell, 13.37 Å³ per atom, 5.57 g/cm³", "Neighbours: Mn1 has 8 Mn (2 at 2.45 and 6 at 3.01 Å) and 6 Si at 2.49 Å. Mn2 has 5 Si (2 at 2.47, 1 at 2.55 and 2 at 2.70 Å) and 10 Mn (2 at 2.97, 4 at 2.99 and 4 at 3.01 Å). Si has 9 Mn at 2.47 to 2.70 Å and 2 Si at 2.84 Å.", "Formation energy: −0.126 eV per atom, from antiferromagnetic δ-Mn (space group Im-3m, not its usual form) and Si (space group Fd-3m).", "Magnetism: undecided, since PBE0 can't rank its best parallel and opposed orders. The results here are for the one that is ferromagnetic, with a net moment of 15.88 μB per formula unit (μ₀M = 1.730 T). The moments within atomic spheres, whose radii are about 0.4 of each atom's shortest bond and so grow with it, are Mn1 2.96, Mn2 3.64, Si −0.26 μB. r²SCAN searched the magnetic orders from 15 collinear starts, and its best with opposed spins was then relaxed in PBE0 too. In PBE0 that lies 12.8 meV per Mn above parallel spins, give or take 32 on these k-meshes, which is too little to rank them. In r²SCAN itself, the best order with opposed spins lies 88 meV per Mn above parallel spins.", "r²SCAN had relaxed the crystal to 12.65 Å³ per atom.", "Band gap (PBE0): none, so it is a metal."]}, "run_times": {"this_calculation": ["r²SCAN single point, 9 runs (16 atoms, spin-polarised): from 8 s (80 k-points) to 66 s (200 k-points, light settings) on 4 vCPUs, summing to 5.4 min.", "r²SCAN single point, 13 runs (spin-polarised): from 5 s (16 atoms, 200 k-points, light settings) to 94 s (32 atoms, 210 k-points) on 16 vCPUs, summing to 5.4 min.", "r²SCAN relaxation, 3 runs (spin-polarised): from 11 s (16 atoms, 288 k-points, 6 steps) to 48 s (32 atoms, 96 k-points, 7 steps) on 16 vCPUs (AMD EPYC), summing to 73 s.", "r²SCAN single point, 2 runs (16 atoms, 200 k-points, spin-polarised, light settings): 83 s to 3.7 min each on 16 vCPUs (Intel Xeon).", "r²SCAN single point, with its SCF unconverged (16 atoms, 200 k-points, spin-polarised, light settings): 5.4 min on 4 vCPUs (AMD EPYC).", "PBE0 single point, 2 runs (16 atoms, 4×4×4 k-mesh, spin-polarised): 3.2 to 4.9 min each on 16 vCPUs (AMD EPYC).", "PBE0 single point, 2 runs (32 atoms, 32 k-points, spin-polarised): 20 to 94 min each on 32 vCPUs.", "PBE0 relaxation (16 atoms, 4×4×4 k-mesh, spin-polarised, 7 steps): 11 min on 16 vCPUs (AMD EPYC).", "PBE0 relaxation (32 atoms, 32 k-points, spin-polarised, 10 steps): 6.3 h on 32 vCPUs (Intel Xeon).", "Together these used 272 vCPU-hours."]}}